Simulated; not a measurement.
{"formula": "Cr6CN3", "space_group": "R3", "property": "Bader charges", "method": {"name": "r²SCAN, with Bader's analysis of the density", "program": "our DFT code", "known_error": "In our tests on over 100 crystals, our DFT code's and VASP's mean charges of an element differed by 0.01 e in the median, and by about 0.3 e at most, in perchlorates, where our DFT code's match a calculation with all the electrons."}, "notes": ["A Bader charge is not an oxidation state: in a salt it's usually smaller, and in an alloy it also counts how the atoms share the space.", "Our own script averages the atoms' charges, and gives any maximum of the density on a bond between two like atoms of a non-metal or metalloid to those atoms.", "Electrons between the atoms, as in an electride, count as an atom's unless the density has a maximum there.", "The remaining notes are on the crystal's structure and ground state.", "r²SCAN can give a metal moments that are too large, or that the real one lacks, and can choose the wrong order.", "r²SCAN puts the magnetic metals Cr, Fe and Co too low in energy beside many of their compounds, so this crystal's energy above the hull may be too high."], "caution": "The crystal's structure or ground state is in some doubt; see the notes after the results.", "values": {"mean_charges_e": {"Cr": 1.08, "C": -1.63, "N": -1.61}, "mean_basin_volumes_Å3": {"Cr": 9.8, "C": 10.2, "N": 9.4}}, "structure": {"cell": {"a": 4.883, "c": 14.08}, "sites": [["Cr", "9b", -0.0021, 0.6779, 0], ["Cr", "9b", 0.0165, 0.3457, 0.1676], ["C", "3a", 0, 0, 0.9069], ["N", "3a", 0, 0, 0.0929], ["N", "3a", 0, 0, 0.4074], ["N", "3a", 0, 0, 0.5928]], "relaxed_in": "r²SCAN", "starting_structure": "a calculated one from the Alexandria database"}, "ground_state": {"method": "r²SCAN", "program": "our DFT code", "energy_above_hull_meV_per_atom": 189, "magnetic_order": "antiferromagnetic"}, "notes_on_the_results": {"notes": ["The remaining notes are on the crystal's structure and ground state.", "A non-collinear magnetic order, of which none was calculated, is likely to be lower.", "In its magnetic order, a distortion strains the crystal by up to 1.3% and shifts atoms by up to 0.04 Å, which is averaged out in the structure that is given."]}, "run_times": {"this_property": ["Our DFT code, r²SCAN single point with Bader charges (20 atoms, 500 k-points, spin-polarised): 2.8 min on 16 vCPUs (AMD EPYC)."]}}